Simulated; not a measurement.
{"formula": "LiTaCl6", "space_group": "P-31m", "property": "relaxed structure and formation energy", "method": {"name": "r²SCAN+rVV10", "program": "dft", "known_error": "On crystals of molecules or chains in our tests, it missed measured formation enthalpies by 0.07 eV per atom and volumes by 3% on average. Its competing phases and elements may have used any of our builds. Put on one zero, their energies agreed within 0.13 meV per atom in nine of ten, but about one magnetic run in fifty ended in another state."}, "notes": ["The values with spin–orbit coupling rest on a further run, with no atom moved. All the others leave it out.", "The hull is built from a list of measured and predicted phases of these elements, in the same method. Most of those were relaxed by a learned potential and then loosely by DFT, which in a few left the potential's cell as it was.", "In our tests the cohesive energies of 22 transition metals missed by 0.4 eV per atom on average, and a compound carries its elements' errors in proportion.", "The formation energy is relative to bcc Li, bcc Ta and Cl₂ molecules.", "The gap of a halide in r²SCAN+rVV10 is typically 25 to 35% too narrow, by our tests."], "values": {"formation_energy_eV_per_atom": -1.743, "energy_above_hull_meV_per_atom": 37, "cohesive_energy_eV_per_atom": 3.97, "band_gap_eV": 2.88, "gap_is_direct": false, "least_direct_gap_eV": 2.91, "density_g_per_cm3": 3.32, "volume_Å3_per_atom": 25.04, "magnetic_order": "none", "formation_energy_with_spin_orbit_eV_per_atom": -1.742, "band_gap_with_spin_orbit_eV": 2.84, "least_direct_gap_with_spin_orbit_eV": 2.87, "dimensions_of_bonding": 1, "is_polar": false, "nearest_neighbours_Å": {"Ta–Cl": 2.36, "Li–Cl": 2.52}, "neighbours": {"Li": "6 Cl at 2.52 Å [LiCl₆ octahedron, angles 81 to 99°]", "Ta": "6 Cl at 2.36 Å [TaCl₆ octahedron]", "Cl": "1 Ta at 2.36 Å and 1 Li at 2.52 Å"}, "shortest_distances_of_other_pairs_Å": {"Li–Ta": 3.05}, "lowest_mixture_of_other_formulas": [{"formula": "TaCl5", "space_group": "C2/m", "share_of_atoms": 0.75, "formation_energy_eV_per_atom": -1.654, "structure_is_from": "the Materials Project"}, {"formula": "LiCl", "space_group": "Fm-3m", "share_of_atoms": 0.25, "formation_energy_eV_per_atom": -2.126, "structure_is_from": "the Materials Project"}], "energy_above_that_mixture_meV_per_atom": 29}, "structure": {"cell": {"a": 6.153, "c": 6.11}, "sites": [["Li", "1a", 0, 0, 0], ["Ta", "1b", 0, 0, 0.5], ["Cl", "6k", 0.309, 0, 0.2714]], "relaxed_in": "r²SCAN+rVV10", "before_relaxation": {"source": "a calculated one from the Alexandria database", "space_group": "C2/m", "cell": {"a": 7.923, "b": 11.333, "c": 6.283, "beta": 103.2}, "sites": [["Li", "2a", 0, 0, 0], ["Ta", "2c", 0, 0, 0.5], ["Cl", "4i", 0.248, 0, 0.3483], ["Cl", "8j", 0.1239, 0.1463, 0.7591]]}}, "notes_on_the_results": {"notes": ["DFT reaches this structure both by itself and after a learned potential has taken the relaxation's first steps. No distortion of lower symmetry was looked for, except any that an order of spins or orbitals brings, so the crystal may be unstable against one.", "The crystal's relaxation began in space group C2/m with 8 atoms in the primitive cell, and ended within 0.03 Å of the higher symmetry of space group P-31m.", "Through its 6 Cl, Li shares faces with 2 Ta. Through its 6 Cl, Ta shares faces with 2 Li.", "The strongest bonds, judged by their lengths, form chains, and the shortest contact between those is Cl–Cl at 3.65 Å.", "The crystal lies 37 meV per atom above another structure of this formula, one from our own calculations in space group R3. That structure has a formation energy of −1.780 eV per atom and 23.8 Å³ per atom, and is listed with 8 atoms in its primitive cell. On its own mesh of k-points, that structure's gap is 3.2 eV in r²SCAN+rVV10.", "No moments survive from a start with parallel spins.", "The band gap is indirect, from a point near k = (0.33, 0.33, 0.01) to Γ. The least direct gap lies at a point near k = (0.33, 0.33, 0.01). Here k is in the reciprocal axes of the conventional cell."]}, "run_times": {"relaxation_and_ground_state": ["The learned potential PET-MAD, first guess at the structure, which DFT may not use (8 atoms): 16 s on 4 vCPUs (Intel Xeon).", "r²SCAN+rVV10 single point, 3 runs (8 atoms): from 5 s (32 k-points) to 11 s (36 k-points, spin-polarised) on 4 vCPUs, summing to 27 s.", "r²SCAN+rVV10 relaxation, 3 runs (8 atoms): from 6 s (32 k-points, 5 steps) to 15 s (48 k-points, 8 steps) on 4 vCPUs, summing to 29 s.", "r²SCAN+rVV10 relaxation (8 atoms, 192 k-points, 2 steps): 4 s on 16 vCPUs (AMD EPYC).", "r²SCAN+rVV10 single point with band energies (8 atoms, 45 k-points, bands at 85 k-points): 3 s on 16 vCPUs (AMD EPYC).", "r²SCAN+rVV10 single point with band energies, 2 runs (8 atoms, 45 k-points): 4 s (bands at 22 k-points) and 5 s (bands at 27 k-points) on 4 vCPUs (AMD EPYC).", "r²SCAN+rVV10+SOC single point with band energies (8 atoms, 32 k-points, bands at 11 k-points): 6 s on 16 vCPUs (Intel Xeon).", "Together these used 8.9 vCPU-minutes."]}}